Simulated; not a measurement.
{"formula": "HgCdSe2", "space_group": "Cm", "property": "band gap under pressure", "method": {"name": "r²SCAN+rVV10, from cells of slightly less and more volume with the shape and atoms relaxed, at 0 K", "program": "dft", "known_error": "In our tests of r²SCAN on nine mostly stiff crystals without moments, the gap's dE/d ln V was on average 1.0 eV from the measured one and its dE/dP 7 meV per GPa, though a soft crystal's error per GPa can be many times that."}, "notes": ["The remaining notes are on the crystal's structure and ground state.", "The ground state's two gaps alone don't show whether spin–orbit coupling has inverted the bands."], "caution": "Some of these results are doubtful; see the notes after them.", "values": {"gap_slope_with_pressure_meV_per_GPa": 31.1, "gap_slope_with_log_volume_eV": -1.66, "least_direct_gap_slope_with_log_volume_eV": -1.66, "hydrostatic_bulk_modulus_GPa": 53.4}, "structure": {"cell": {"a": 16.008, "b": 4.331, "c": 7.487, "beta": 117.76}, "sites": [["Hg", "2a", 0, 0, 0], ["Hg", "2a", 0.249, 0, 0.5837], ["Cd", "2a", 0.4988, 0, 0.4993], ["Cd", "2a", 0.7498, 0, 0.0858], ["Se", "2a", 0.0607, 0, 0.3967], ["Se", "2a", 0.312, 0, 0.3114], ["Se", "2a", 0.563, 0, 0.8946], ["Se", "2a", 0.8118, 0, 0.8143]], "relaxed_in": "r²SCAN+rVV10", "starting_structure": "a calculated one from the Alexandria database"}, "ground_state": {"method": "r²SCAN+rVV10", "program": "dft", "energy_above_hull_meV_per_atom": 19, "band_gap_eV": 0.17, "band_gap_with_spin_orbit_eV": 0.08, "magnetic_order": "none"}, "notes_on_the_results": {"notes": ["With 1% less and more volume (steps of 0.01 in ln V), and the shape and atoms relaxed, the pressure changes by +0.55 and −0.52 GPa, which is a bulk modulus of 53.4 GPa. Each 1% of volume changes a by 0.32%, b by 0.35% and c by 0.34%, and the angles too.", "The r²SCAN+rVV10 gap changes by +17 meV when squeezed and by −17 meV when stretched, so dE/d ln V is −1.66 eV and dE/dP is 31.1 meV per GPa.", "The gap stays direct, so the least direct gap has nearly the same slope.", "Spin–orbit coupling more than halves the gap in r²SCAN+rVV10, so these values, which leave it out, may be far off.", "The remaining notes are on the crystal's structure and ground state.", "In r²SCAN+rVV10, a gap as narrow as this crystal's is often half the real one, or less."]}, "run_times": {"this_property": ["r²SCAN+rVV10 relaxation in a fixed cell, 7 runs (8 atoms, 200 k-points): from 13 s (1 step) to 29 s (4 steps) on 16 vCPUs (AMD EPYC), summing to 2.7 min.", "r²SCAN+rVV10 single point with band energies, 3 runs (8 atoms): from 15 s to 17 s (both of those: 120 k-points, bands at 146 k-points) on 16 vCPUs (AMD EPYC), summing to 48 s.", "Together these used 56 vCPU-minutes."]}}